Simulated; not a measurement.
{"formula": "Cs2Rb3H5", "space_group": "C2/m", "property": "band gap", "method": {"name": "HSE06, without phonons or spin–orbit coupling, but for the values that name the coupling", "program": "dft", "known_error": "In our tests on 150 semiconductors to which it gave 1 to 4 eV, HSE06 missed the measured gap by 0.3 eV on average, and was up to about 1 eV too narrow in ionic ones."}, "notes": ["Coordinates of k are in the reciprocal axes of the conventional cell."], "values": {"band_gap_eV": 3.65, "gap_type": "direct", "valence_top_at": "zone-boundary point k = (1, 0, −0.5)", "conduction_bottom_at": "zone-boundary point k = (1, 0, −0.5)", "least_direct_gap_eV": 3.65, "band_gap_with_spin_orbit_eV": 3.65}, "structure": {"cell": {"a": 15.193, "b": 4.232, "c": 10.94, "beta": 125.78}, "sites": [["Cs", "4i", 0.1761, 0, 0.7713], ["Rb", "2a", 0, 0, 0], ["Rb", "4i", 0.3877, 0, 0.6233], ["H", "2d", 0, 0.5, 0.5], ["H", "4i", 0.2004, 0, 0.3089], ["H", "4i", 0.4059, 0, 0.0871]], "relaxed_in": "r²SCAN+rVV10", "starting_structure": "a calculated one from the Alexandria database"}, "ground_state": {"method": "r²SCAN+rVV10", "program": "dft", "energy_above_hull_meV_per_atom": 27, "band_gap_eV": 2.99, "magnetic_order": "none"}, "notes_on_the_results": {"notes": ["The conduction bands are as low at the zone-boundary point k = (0, 0, 0.5), to within 0.01 eV.", "Spin–orbit coupling doesn't change the gap in r²SCAN on this structure, and so is taken not to change HSE06's."]}, "run_times": {"this_property": ["HSE06 single point with band energies (10 atoms, 54 k-points, bands at 4 k-points): 14 s on 16 vCPUs (Intel Xeon).", "r²SCAN single point, 2 runs (10 atoms): 8 s (40 k-points) and 16 s (144 k-points) on 4 vCPUs (Intel Xeon).", "r²SCAN single point with band energies (10 atoms, 40 k-points, bands at 88 k-points): 9 s on 16 vCPUs (Intel Xeon).", "r²SCAN single point with band energies, 2 runs (10 atoms, 40 k-points): 9 s (bands at 11 k-points) and 12 s (bands at 34 k-points) on 4 vCPUs (Intel Xeon).", "r²SCAN+SOC single point with band energies (10 atoms, 40 k-points, with a search for the band edges over many further k-points): 16 s on 16 vCPUs (Intel Xeon).", "Together these used 13 vCPU-minutes.", "Of these, the runs added for a study of the band edges with spin–orbit coupling (methods run: r²SCAN, r²SCAN+SOC) used 9.7 vCPU-minutes.", "A calculation may also rest on runs that weren't added for it."]}}